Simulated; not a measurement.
{"formula": "Bi2Se3", "space_group": "Pnma", "property": "point defect", "of": {"defect": "O on Se's site", "site": ["Se", "4c", 0.2161, 0.25, 0.3027]}, "method": {"name": "HSE06 supercell at one k-point, with the atoms held where r²SCAN+rVV10 left them after a search in PBEsol, and corrected for its size", "program": "VASP 6.6.1, with our DFT code for the band gap and the permittivities, and pydefect 0.10.1 for the correction", "known_error": "This sort of defect wasn't checked systematically, but donors' levels deeper than 0.1 eV were 0.3 eV from measured ones on average, and anion vacancies' 0.5 eV."}, "notes": ["Charges from +2 to −2 were calculated, in a supercell of 60 atoms whose images lie 11.5 Å apart. There, at one mean-value k-point, away from Γ, VASP relaxed 16 defect structures with PBEsol, and then, with r²SCAN+rVV10, the best at each charge that the defect held. A relaxation stops, often at its first step in the second functional, once it is predicted to gain under 4 meV more in the first or 8 meV in the second, and that gain is counted. One that runs out of steps may have up to 50 meV left. The size correction (after Kumagai and Oba) uses a static permittivity of 19 to 109 by axis. Of three sites it is on the one that is lowest at a charge of 0, by 0.18 and 0.28 eV in PBEsol. Its other charges were started only there, and on another site its levels may differ.", "An electron that might trap itself beside it wasn't sought. Only the nearest neighbours are listed, so longer bonds may be left out.", "The remaining notes are on the crystal's structure and ground state.", "A real form can lie above another if it is made at high pressure or temperature. DFT can also misrank two forms, as r²SCAN puts rutile above anatase, and hcp Co above bcc.", "Without spin–orbit coupling, the gap in r²SCAN+rVV10 of a compound of Pb, Bi or Po can be far wider than the real one, as it is in PbTe and Bi₂Te₃.", "With spin–orbit coupling a gap in r²SCAN+rVV10 is usually too narrow, so it needn't be nearer the real one than the gap without."], "caution": "The crystal's structure or ground state is in some doubt; see the notes after the results.", "structure": {"cell": {"a": 11.963, "b": 4.121, "c": 11.541}, "sites": [["Bi", "4c", 0.0147, 0.25, 0.171], ["Bi", "4c", 0.3449, 0.25, 0.9614], ["Se", "4c", 0.0534, 0.25, 0.633], ["Se", "4c", 0.2161, 0.25, 0.3027], ["Se", "4c", 0.3745, 0.25, 0.5531]], "relaxed_in": "r²SCAN+rVV10", "starting_structure": "a measured one from the Crystallography Open Database"}, "values": {"host_band_gap_eV": 1.53, "stable_charges": [2, 0], "transition_levels": [{"charges": "+2/0", "above_valence_band_eV": 0.61, "below_conduction_band_eV": 0.92}]}, "ground_state": {"method": "r²SCAN+rVV10", "program": "our DFT code", "energy_above_hull_meV_per_atom": 11, "magnetic_order": "none"}, "notes_on_the_results": {"notes": ["VASP then ran HSE06 on three of the defect's structures and on the perfect cell, with the atoms held. Those are the states that were stable in r²SCAN or might become so, and the hybrid hasn't tested any other charge. The valence-band top is the perfect cell's highest level, moved by r²SCAN's step from its k-point to the true top, and the gap of 1.5 eV is HSE06's by our DFT code. These values leave out spin–orbit coupling, which narrows the ground state's gap by 0.48 eV.", "As the Fermi level rises through the gap, the defect's charge goes from +2 to 0. (+2/0) lies 0.61 eV above the valence-band top and 0.92 eV below the conduction-band bottom. It takes more than one electron at once (negative U), and there the charge +1 lies 0.49 eV higher. No negative state was found to be stable in the gap.", "Counting from the valence-band top, the study from r²SCAN+rVV10's energies, in the same gap, has (+2/0) at 0.54 eV.", "At a charge of 0, it has 3 Bi at 2.29 Å and 1 Se at 3.51 Å, where Se had 3 Bi at 2.85 Å and 1 Se at 3.46 Å, and lies 0.8 Å off the site. At a charge of +2, it has 3 Bi at 2.23 to 2.27 Å and 1 Se at 3.36 Å, where Se had 3 Bi at 2.85 Å and 1 Se at 3.46 Å, and lies 0.9 Å off the site, and 2 Se atoms have moved 0.7 to 0.9 Å off their sites.", "The remaining notes are on the crystal's structure and ground state.", "The crystal lies 11 meV per atom above another structure of this formula, a measured one (COD 9011965) in space group R-3m.", "The ground state's band edges weren't searched for again with spin–orbit coupling, so its gap with that may be too wide."]}, "run_times": {"this_property": ["Our DFT code, r²SCAN single point (20 atoms, 20 k-points): 21 s on 4 vCPUs (AMD EPYC).", "Our DFT code, r²SCAN single point (20 atoms, 84 k-points): 16 s on 16 vCPUs (AMD EPYC).", "Our DFT code, r²SCAN single point with band energies, 4 runs (20 atoms, 20 k-points): from 13 s (bands at 22 k-points) to 20 s (bands at 55 k-points) on 16 vCPUs (AMD EPYC), summing to 68 s.", "Our DFT code, r²SCAN single point with band energies (20 atoms, 32 k-points, bands at 4 k-points): 22 s on 4 vCPUs (AMD EPYC).", "Our DFT code, HSE06 single point with band energies (20 atoms, 32 k-points, bands at 5 k-points): 4.8 min on 32 vCPUs (AMD EPYC).", "Our DFT code, r²SCAN DFPT Γ-point phonons, permittivity and Born charges with their ground state (20 atoms, 40 k-points, further k-points of its own for the field's response): 4.8 min on 16 vCPUs (AMD EPYC).", "pydefect, finite-size charge corrections, 17 runs: 2 to 3 s each on 4 vCPUs, summing to 38 s.", "Its runs, timed or not, include those on the perfect crystal, and the semilocal search for the defect's structures."]}}